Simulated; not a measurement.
{"formula": "CsTl(SO4)2", "space_group": "P-3", "property": "lattice thermal conductivity", "of": {"temperature_K": 600}, "method": {"name": "the phonons' Boltzmann equation with three-phonon, four-phonon and isotope scattering, and wave-like tunnelling between branches, on forces from r²SCAN", "program": "The DFT code, phono3py 4.13 and FourPhonon 1.3, with our own scripts for the force constants", "known_error": "In our tests near 300 K, some in PBEsol, crystals that were too anharmonic for this method or had imaginary modes came out at 0.3 to 4 times the measured value."}, "notes": ["The crystal is taken as perfectly ordered, and any mixing of its elements on one kind of site, as in a solid solution, would usually lower the conductivity, and greatly if their masses differ widely.", "An element's sites are numbered in the order in which the structure lists them.", "Wavevectors q are in the reciprocal axes of the conventional cell.", "The vibrations are calculated without spin–orbit coupling, which can shift them with such heavy atoms.", "The remaining notes are on the crystal's structure and ground state.", "The gap in r²SCAN is typically 20 to 30% too narrow, by our tests."], "caution": "Some of these results are doubtful; see the notes after them.", "structure": {"cell": {"a": 5.01, "c": 9.06}, "sites": [["Cs", "1a", 0, 0, 0], ["Tl", "1b", 0, 0, 0.5], ["S", "2d", "1/3", "2/3", 0.2943], ["O", "2d", "1/3", "2/3", 0.1339], ["O", "6g", 0.0583, 0.3806, 0.3497]], "relaxed_in": "r²SCAN", "starting_structure": "a calculated one, made by putting other elements into a structure from the Materials Project or the Crystallography Open Database and relaxing it with the learned potential PET-OMat"}, "values": {"conductivity_W_per_m_K": null}, "ground_state": {"method": "r²SCAN", "program": "dft", "energy_above_hull_meV_per_atom": 0, "magnetic_order": "none"}, "notes_on_the_results": {"notes": ["The conductivity isn't settled, since at 600 K the calculated widths of its phonons are on average 49.1% of their frequencies, counting none as over 100%, and we trust this perturbation theory only up to 8%. Without four-phonon scattering, whose calculated rates are unsure once they are so high, the mean width would be 12.2%. The fitted force constants give no imaginary phonon.", "The solution itself came to 0.90 W/(m K), as a mean over directions. That and the figures below may be far off, and count as no values. In our tests, crystals that were too anharmonic mostly came out at 0.4 to 0.9 times their measured conductivities, but CuI at 4 times. The force constants were fitted to the forces in 118 randomly displaced supercells, with Born charges found by perturbation theory with r²SCAN.", "By direction, the solution came to 0.85 W/(m K) in the plane of a and b, and 0.98 along c.", "The heat capacity is 2.19 MJ/(m³ K). In displacements as large as classical thermal motion's, the cubic forces are 20% of the harmonic ones. The strongest bonds set that figure, which says little of a loosely held atom. Over all the modes, most of which carry little heat, the phonons' widths are on average 49.1% of their frequencies, and would be 12.2% without four-phonon scattering. Four-phonon collisions make 72% of the scattering of those that carry the heat.", "Half of the heat is carried by phonons below 109 cm⁻¹, and nine tenths below 1083, in a spectrum that reaches 1252 and whose widest gap runs from 627 to 977. Half is carried by free paths of over 0.14 nm, in modes that hold 7.0% of the heat capacity. Half is carried by phonons that are faster than 1.5 km/s, and half by those that live longer than 0.09 ps. These medians follow whichever modes still carry the heat, so more scattering can raise them.", "By frequency, in steps of 200 cm⁻¹ from zero, the shares of the heat are 59, 14, 2, 5, 1 and 15%, with 4% above 1200. By branch, counted from the lowest at each wavevector, the first 6 carry 6, 13, 10, 7, 4 and 5%, and the other 30 together 54%.", "These are the 8 modes with the largest shares of the heat on this mesh of 847 wavevectors, each with its number of equivalent wavevectors, its frequency, speed and lifetime, and their joint share: branch 2 at q = (1/11, 0, 0), ×6, 13 cm⁻¹, 1.5 km/s, 2.4 ps, 3.9%; branch 34 at q = (1/11, 0, 1/7), ×6, 1081 cm⁻¹, 12 km/s, 0.06 ps, 1.8%; branch 34 at q = (0, 1/11, 1/7), ×6, 1083 cm⁻¹, 12 km/s, 0.05 ps, 1.7%; branch 2 at q = (1/11, 1/11, 0), ×6, 22 cm⁻¹, 1.8 km/s, 0.99 ps, 1.5%; branch 3 at q = (1/11, 0, 0), ×6, 24 cm⁻¹, 3.2 km/s, 0.15 ps, 1.1%; branch 1 at q = (1/11, 0, 0), ×6, 12 cm⁻¹, 1.7 km/s, 0.40 ps, 0.8%; branch 34 at q = (1/11, 1/11, 1/7), ×6, 1108 cm⁻¹, 7.0 km/s, 0.07 ps, 0.8%; branch 3 at q = (1/11, 1/11, 0), ×6, 39 cm⁻¹, 2.7 km/s, 0.20 ps, 0.7%. The modes nearest Γ also stand for the longer waves that the mesh misses, so their shares, and those of the lowest frequencies, depend on the mesh. The four-phonon rates are sampled at random, so the lifetime and share of a mode that is scattered mostly that way can be far off.", "It would be 32% higher without four-phonon scattering, the same with one isotope of each element, and the same by relaxation times. Tunnelling between modes gives 95% of it, or 0.85 W/(m K), which is left out of the shares of the heat above. In grains of 100 nm, whose walls scatter every phonon, it is 0.90 W/(m K), or 100% as much. That includes 0.85 W/(m K) of tunnelling, which was calculated again with the walls' scattering added to the modes' widths. Of the heat in those grains, tunnelling aside, half is carried below 110 cm⁻¹ and nine tenths below 1083, and the lowest three branches carry 29%. With tunnelling, the conductivity within such a grain is 0.85 W/(m K) along a, 0.85 along b and 0.98 along c. Tunnelling isn't calculated again for the mean values without four-phonon scattering and with one isotope of each element, but is held at 0.85 W/(m K).", "By the fitted force constants, the lowest optical mode at Γ is 23 cm⁻¹, with 56% of its kinetic energy on O (49% on O2), 27% on Cs and 13% on Tl; and the lowest mode of the waves that double the cell, at A, is 16 cm⁻¹, moving the atoms mostly perpendicular to c, with 49% of its kinetic energy on O (49% on O2), 40% on Tl and 11% on S. Under 40 cm⁻¹ the fit can be off by tens of cm⁻¹, and can hide a weak instability. A mode can be low because its atoms are heavy, so these shares needn't show which atom is held most loosely.", "At 600 K its phonons are strongly damped. Heat then also shifts their frequencies, which is left out, and can change the value by a third or more. The widths and the four-phonon share may be too high, and the conductivity too low, since the crystal has stiff bonds, with phonons up to 1252 cm⁻¹, and where such bonds swing, as in a molecular ion, this method can overstate four-phonon scattering.", "A separate calculation of its harmonic spectrum, by frozen waves, found no imaginary mode at its own wavevectors."]}, "run_times": {"this_property": ["Drawing of randomly displaced supercells: 2 s on 4 vCPUs (AMD EPYC).", "r²SCAN single point, 120 runs: from 6 s (36 atoms, 6 k-points) to 84 s (60 atoms, 4 k-points) on 4 vCPUs, summing to 44 min.", "r²SCAN single point, 2 runs: 5 s (60 atoms, 6 k-points) and 6 s (48 atoms, 2×2×2 k-mesh) on 16 vCPUs (AMD EPYC).", "r²SCAN DFPT permittivity and Born charges with their ground state (12 atoms, 75 k-points, further k-points of its own for the field's response): 57 s on 4 vCPUs (Intel Xeon Platinum 8488C).", "phono3py and FourPhonon, phonon Boltzmann transport with three-phonon scattering and randomly sampled four-phonon processes, after a fit of force constants to given forces (12 atoms, 847 three-phonon q-points): 4.9 min on 16 vCPUs (Intel Xeon).", "Together these used 4.3 vCPU-hours."]}}